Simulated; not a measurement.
{"material": "amorphous Ge₂₉Ga₂₈Te₂₆Se₁₇", "family": "infrared chalcogenide glasses", "design": {"base": "Ge", "second": "Se", "second_percent": 17, "third": "Te", "third_percent": 26, "fourth": "Ga", "fourth_percent": 28}, "nominal_atomic_percent": {"Ga": 28.0, "Ge": 29.0, "Se": 17.0, "Te": 26.0}, "method": "One cell of this glass, which learned potentials quenched from the melt and DFT then relaxed. One cell's values scatter about the glass's. The melts were cooled under a load, which was chosen to bring six trial glasses near their measured densities. So fast a quench leaves more disorder than a real glass has, and the composition may really crystallise or unmix. VASP then calculated the cells in r²SCAN+rVV10 at one k-point, without spin. A cell counts as relaxed if no force is over 0.15 eV/Å. A learned potential proposes how the ions follow a strain or a field, and directions in which it slides are pinned. That can leave one cell's modulus a fifth too high. The moduli are Voigt's averages, an upper bound. Neighbours are counted within 0.4 Å of the sum of their covalent radii but not across four-membered rings, and their means are over the atoms. The mean bond length averages each kind of bond's median. The formation energy is from the elements' crystals and molecules, whose runs had their own cutoff and k-meshes, with no correction. The electrons' responses are plain r²SCAN's. The spectrum is of independent electrons on a finer mesh, with the empty bands raised by HSE06's shift. Tauc's line is fitted where α is 100,000 to 400,000 per cm. The index is at 1550 nm, from that spectrum alone. The index leaves out the defects' absorption, below the Tauc gap or under 0.25 eV in r²SCAN. A nearly gapless cell's index can be a fifth from the others'.", "check_against_measurements": {"summary": "Against measurements on chalcogenide films and glasses, this method's mean error, and its root-mean-square error in a change, were: density 3% low and 4% (32 cases, and 1 with no value); Young's modulus 14% low and 20% (32 cases); index 7% high and 11% (18 cases); dielectric constant κ 4% high and 24% (8 cases, and 2 with no value); Tauc gap 22% low and 29% (27 cases). Over amorphous materials of all sorts, they were 1% high and 2% for 50 bond lengths, and 1% high and 13% for 53 coordination numbers. Between like materials the Tauc gap did no better than predicting no change. There were too few cases to judge dielectric constant κ. No formation energy or thermal conductivity was compared.", "properties": {"density": {"bar": "met", "least_change_taken_as_resolved": "10%"}, "Young's modulus": {"bar": "missed, with an error in a change of 20%, against a bar of 13% and 44% for predicting no change", "least_change_taken_as_resolved": "22%"}, "refractive index": {"bar": "missed, with an error in a change of 11%, against a bar of 3.5% and 22% for predicting no change", "least_change_taken_as_resolved": "13%"}, "mean bond length": {"bar": "missed, with an error in a change of 2.7% among films, against a bar of 2% and 22% for predicting no change", "least_change_taken_as_resolved": "4%"}, "mean coordination number": {"bar": "missed, with an error in a change of 13% (15% among films), against a bar of 10% and 69% for predicting no change", "least_change_taken_as_resolved": "17%"}}, "failed": {"Tauc gap, between like materials": "an error in a change of 29%, against a bar of 9% and 24% for predicting no change"}}, "atoms_in_the_cell": {"Ga": 28, "Ge": 29, "Se": 17, "Te": 26}, "density_g_per_cm3": 5.212, "youngs_modulus_gpa": 46.563, "mean_coordination": 3.42, "mean_bond_length_angstrom": 2.561, "formation_energy_ev_per_atom": -0.204, "bulk_modulus_gpa": 29.937, "shear_modulus_gpa": 18.764, "failures": [], "structure_from_the_learned_potential": {"cubic_cell_side_angstrom": 14.081, "positions_angstrom": {"Ga": [[2.705, 12.68, 10.453], [13.658, 2.572, 4.733], [12.269, 10.949, 2.085], [10.212, 7.788, 1.127], [1.828, 10.59, 0.928], [13.753, 2.357, 8.568], [13.551, 3.574, 12.823], [11.773, 12.903, 7.19], [7.276, 13.032, 12.913], [7.105, 2.551, 8.527], [5.586, 7.487, 12.19], [7.323, 4.743, 5.5], [1.522, 12.756, 4.847], [8.171, 5.166, 13.071], [13.81, 7.924, 10.922], [4.833, 1.157, 10.969], [6.959, 10.118, 9.679], [2.834, 0.126, 0.153], [3.512, 6.501, 4.451], [7.48, 1.342, 4.385], [13.542, 9.356, 5.93], [6.471, 6.694, 1.516], [3.312, 3.852, 8.654], [13.203, 1.098, 1.238], [0.562, 12.078, 9.453], [10.023, 9.45, 5.044], [9.613, 13.948, 0.632], [3.485, 9.693, 6.976]], "Ge": [[13.801, 8.159, 13.437], [10.844, 9.196, 8.682], [5.753, 10.503, 7.512], [6.282, 0.025, 2.608], [10.157, 2.646, 6.65], [13.951, 4.004, 10.427], [12.499, 3.351, 6.704], [12.448, 6.77, 0.896], [9.683, 0.243, 7.303], [7.613, 9.63, 4.542], [12.584, 5.795, 7.086], [1.974, 7.409, 10.172], [1.216, 5.701, 4.235], [11.542, 10.46, 6.672], [13.953, 5.141, 2.124], [6.422, 1.214, 12.813], [8.428, 2.665, 12.861], [0.408, 7.076, 6.222], [4.82, 12.418, 3.683], [1.784, 10.798, 3.335], [10.087, 1.351, 11.3], [6.291, 11.094, 11.83], [3.857, 11.056, 11.908], [6.533, 11.711, 5.396], [2.379, 7.608, 7.728], [3.414, 8.571, 11.887], [6.881, 9.212, 13.307], [9.225, 6.681, 11.306], [8.351, 6.465, 7.103]], "Se": [[8.235, 0.502, 9.265], [12.534, 3.134, 2.618], [9.743, 13.183, 12.421], [12.729, 1.321, 13.01], [7.682, 12.57, 1.312], [9.212, 2.163, 0.99], [10.16, 9.838, 2.484], [2.156, 4.978, 10.588], [6.453, 8.406, 6.248], [8.453, 13.399, 5.41], [5.361, 3.405, 10.004], [9.153, 3.167, 4.469], [13.785, 9.549, 3.446], [8.757, 5.87, 1.465], [1.178, 0.038, 1.857], [6.321, 9.074, 1.567], [3.709, 11.85, 0.141]], "Te": [[10.6, 6.71, 5.436], [12.274, 6.001, 9.797], [2.272, 8.043, 0.167], [2.105, 1.674, 8.07], [2.036, 3.269, 4.572], [1.255, 11.143, 7.006], [4.972, 1.614, 0.926], [2.286, 0.93, 11.802], [12.789, 13.993, 9.439], [3.718, 9.214, 4.305], [5.866, 2.517, 6.226], [9.227, 11.196, 9.154], [3.573, 0.101, 5.17], [6.903, 7.391, 9.933], [1.472, 4.227, 0.291], [13.358, 14.03, 5.234], [9.187, 4.147, 8.589], [5.54, 5.166, 3.43], [13.511, 10.843, 13.825], [11.484, 5.119, 13.255], [4.832, 13.387, 9.078], [9.508, 8.918, 12.878], [5.441, 5.321, 13.566], [12.816, 10.252, 10.286], [4.174, 5.828, 7.102], [11.443, 13.471, 2.409]]}}, "structure_relaxed_by_dft": {"cubic_cell_side_angstrom": 14.057, "positions_angstrom": {"Ga": [[2.684, 12.679, 10.468], [13.643, 2.57, 4.714], [12.185, 10.89, 2.125], [10.154, 7.745, 1.124], [1.806, 10.566, 0.884], [13.718, 2.312, 8.586], [13.513, 3.515, 12.833], [11.777, 12.915, 7.164], [7.272, 13.05, 12.842], [7.091, 2.54, 8.485], [5.588, 7.408, 12.155], [7.316, 4.773, 5.444], [1.572, 12.804, 4.704], [8.14, 5.188, 13.007], [13.707, 7.913, 10.896], [4.793, 1.175, 10.956], [6.788, 10.023, 9.691], [2.824, 0.133, 0.156], [3.497, 6.512, 4.448], [7.454, 1.393, 4.337], [13.763, 9.436, 5.996], [6.389, 6.658, 1.496], [3.288, 3.836, 8.619], [13.202, 1.076, 1.244], [0.507, 12.066, 9.534], [10.347, 9.328, 4.997], [9.628, 13.918, 0.519], [3.336, 9.647, 6.972]], "Ge": [[13.717, 8.085, 13.411], [10.887, 9.009, 8.533], [5.497, 10.487, 7.626], [6.314, 14.039, 2.585], [10.163, 2.724, 6.609], [13.935, 3.95, 10.441], [12.517, 3.371, 6.701], [12.368, 6.69, 0.9], [9.738, 0.345, 7.268], [8.175, 10.018, 5.878], [12.622, 5.814, 7.103], [1.944, 7.416, 10.205], [1.218, 5.687, 4.2], [11.714, 10.442, 6.658], [13.94, 5.135, 2.122], [6.374, 1.248, 12.795], [8.385, 2.682, 12.75], [0.456, 7.084, 6.218], [4.932, 12.251, 3.628], [1.74, 10.755, 3.282], [10.033, 1.435, 11.159], [6.32, 11.047, 11.863], [3.861, 11.035, 11.863], [6.486, 11.744, 5.593], [2.344, 7.569, 7.783], [3.436, 8.539, 11.889], [6.837, 9.125, 13.312], [9.214, 6.726, 11.265], [8.37, 6.482, 7.055]], "Se": [[8.249, 0.508, 9.238], [12.501, 3.141, 2.584], [9.724, 13.198, 12.251], [12.755, 1.231, 12.989], [7.701, 12.535, 1.236], [9.215, 2.154, 0.902], [10.031, 9.763, 2.568], [2.159, 4.965, 10.572], [6.432, 8.465, 6.297], [8.42, 13.494, 5.463], [5.349, 3.402, 9.97], [9.146, 3.197, 4.406], [13.718, 9.51, 3.486], [8.68, 5.84, 1.437], [1.195, 0.032, 1.89], [6.188, 9.031, 1.553], [3.716, 11.836, 0.136]], "Te": [[10.69, 6.638, 5.371], [12.242, 5.938, 9.808], [2.236, 8.031, 0.184], [2.105, 1.648, 8.018], [2.045, 3.253, 4.497], [1.359, 11.353, 7.022], [4.94, 1.587, 0.971], [2.256, 0.965, 11.785], [12.698, 13.979, 9.461], [3.689, 9.207, 4.299], [5.854, 2.56, 6.191], [8.963, 10.865, 8.475], [3.709, 0.078, 5.045], [6.838, 7.327, 9.881], [1.473, 4.259, 0.266], [13.327, 14.001, 5.176], [9.15, 4.189, 8.56], [5.481, 5.114, 3.421], [13.435, 10.782, 13.817], [11.411, 5.013, 13.232], [4.768, 13.426, 9.021], [9.502, 8.953, 12.88], [5.391, 5.248, 13.517], [12.657, 10.25, 10.283], [4.17, 5.852, 7.096], [11.398, 13.426, 2.37]]}}, "run_times": ["melt and quench on a learned NEP in LAMMPS, and an anneal on PET-MAD-S 1.6, 6 runs (100 atoms): 732 to 769 s each on 4 vCPUs (Intel Xeon).", "r²SCAN+rVV10 relaxation in VASP, 6 runs (100 atoms): 334 to 838 s each on 16 vCPUs (AMD EPYC, Intel Xeon).", "r²SCAN response to a field in VASP, 4 runs (100 atoms): 1,175 to 3,527 s each on 16 vCPUs (AMD EPYC, Intel Xeon).", "r²SCAN+rVV10 force constants in VASP, 4 runs (100 atoms): 384 to 663 s each on 16 vCPUs (AMD EPYC, Intel Xeon).", "r²SCAN+rVV10 elastic constants in VASP, 6 runs (100 atoms): 574 to 1,224 s each on 16 vCPUs (AMD EPYC, Intel Xeon).", "HSE06 levels in VASP, 4 runs (100 atoms): 216 to 311 s each on 16 vCPUs (AMD EPYC).", "r²SCAN optical spectrum in VASP, 4 runs (100 atoms): 326 to 616 s each on 16 vCPUs (AMD EPYC, Intel Xeon)."]}